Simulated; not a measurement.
{"formula": "CaMg2Ga4", "space_group": "C2/c", "property": "orbital make-up of the electronic states", "method": {"name": "r²SCAN, with Löwdin's projections of the states", "program": "our DFT code", "known_error": "In our tests on 61 crystals, our DFT code and VASP agreed within 0.05 eV on a centre and 1 point on a share nine times in ten, but another choice of orbitals often changes a share by 10 to 60% of itself, and typically moves a centre by 0.1 eV, or by 0.3 for an early metal's d and 0.7 for a metal's p."}, "notes": ["Our DFT code projects the states on free atoms' orbitals, made orthogonal by Löwdin's method, and our own script averages over energy, so counts and shares are approximate.", "A shell's centre is the mean energy of the middle 80% of its filled states, over all its element's atoms, and its marks are the means around their 10% and 90% points. Its count includes its share of the bonds, so a formally empty shell has one too.", "Energies are from the Fermi level, and states are counted down to −17 eV. A shell may have gaps between its marks, so its centre is a mean and needn't be a level. Weight in a distant band can pull a mark far out, and the centre too.", "Densities of states are of both spins, and are converged to about 5%, except beside narrow peaks and in dips. Those at the Fermi level are averaged over about 0.1 eV, so beside a steep edge they take in its tail.", "The rest of the states lies in shells that aren't named, such as most elements' outer s, or in no orbital, as between the atoms. Most metals' empty p shells aren't projected on, so their neighbours' counts and shares take in part of that weight.", "The empty d shell of Ca is projected on for the shares, and not for the counts.", "The d shell of Ca is wide enough to take in part of the neighbours' states, so its weight at the Fermi level can be too high."], "structure": {"cell": {"a": 16.402, "b": 5.98, "c": 6.04, "beta": 101.01}, "sites": [["Ca", "4e", 0, 0.2441, 0.25], ["Mg", "8f", 0.1944, 0.483, 0.5881], ["Ga", "8f", 0.0769, 0.264, 0.7894], ["Ga", "8f", 0.1586, 0.0066, 0.0863]], "relaxed_in": "r²SCAN", "starting_structure": "a calculated one from the Alexandria database"}, "values": {"filled_shells": {"Ga 4s": {"electrons_per_atom": 1.2, "centre_eV": -6.34, "lower_mark_eV": -9.2, "upper_mark_eV": -2.2}, "Ga 4p": {"electrons_per_atom": 2.7, "centre_eV": -2.67, "lower_mark_eV": -7.0, "upper_mark_eV": -0.5}}, "states_at_the_fermi_level_per_eV_per_atom": 0.32, "mean_states_per_eV_per_atom_in_ranges_from_the_fermi_level": {"−1.5 to 0 eV": 0.45, "−0.3 to 0 eV": 0.35, "0 to 0.3 eV": 0.29, "0 to 1.5 eV": 0.28}, "shares_at_the_fermi_level_percent": {"Ga 4p": 69, "Ga 4s": 11, "Ca 3d": 11, "the rest": 9}, "states_at_the_fermi_level_per_eV_per_atom_of_its_element": {"Ca 3d": 0.24, "Ga 4s": 0.062, "Ga 4p": 0.38}}, "ground_state": {"method": "r²SCAN", "program": "our DFT code", "energy_above_hull_meV_per_atom": 38, "magnetic_order": "none"}, "notes_on_the_results": {"notes": ["Within 1.5 eV of the Fermi level the density of states, per eV and atom and averaged over about 0.1 eV, is highest (0.53) at −1.05 eV. It stays above half of that from −2.63 to +0.93 eV, which reaches beyond those 1.5 eV. Within 1.5 eV of the Fermi level it is lowest (0.19) at the upper end of that range."]}, "run_times": {"this_property": ["Our DFT code, r²SCAN single point with density of states, 2 runs (14 atoms, 294 k-points, 1,584-point k-mesh for the density of states): 62 to 66 s each on 16 vCPUs (AMD EPYC).", "Of these, the runs added for the analysis of the shells (methods run: r²SCAN) used 17 vCPU-minutes.", "Of these, the runs added for the analysis of the Fermi level (methods run: r²SCAN) used 18 vCPU-minutes.", "A calculation may also rest on runs that weren't added for it."]}}